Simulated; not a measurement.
{"formula": "GdC2", "space_group": "I4/mmm", "property": "relaxed structure and ground state", "method": {"name": "PBEsol", "program": "dft", "in_general": "The crystal is relaxed with density functional theory in a plane-wave PAW code, using PBEsol, a GGA functional, with spin. DFT starts from a learned potential's guess (PET-MAD or PET-OMat) where that lies near the starting structure, and from the starting structure too where the guess goes far. A few collinear magnetic orders are tried wherever a moment survives, and the relaxation keeps the starting symmetry unless such an order lowers it. All this is at 0 K, for perfectly ordered crystals, without zero-point energy, spin–orbit coupling, a Hubbard U or long-range dispersion forces."}, "structure": {"cell": {"a": 3.67, "c": 6.214}, "sites": [["Gd", "2a", 0, 0, 0], ["C", "4e", 0, 0, 0.3955]], "relaxed_in": "PBEsol", "starting_structure": "a calculated one from the Materials Project", "before_relaxation": {"space_group": "I4/mmm", "cell": {"a": 3.723, "c": 6.265}, "sites": [["Gd", "2a", 0, 0, 0], ["C", "4e", 0, 0, 0.3968]]}}, "values": {"volume_Å3_per_atom": 13.95, "density_g_per_cm3": 7.19, "formation_energy_eV_per_atom": -0.189, "band_gap_eV": 0.0, "magnetic_order": "antiferromagnetic", "net_spin_moment_μB_per_formula_unit": 0.0, "largest_atomic_spin_moment_μB": 6.81}, "notes_on_the_results": {"notes": ["Relaxed GdC₂: space group I4/mmm, 3 atoms in the primitive cell, 13.95 Å³ per atom, 7.19 g/cm³", "Neighbours: Gd has 10 C (2 at 2.46 and 8 at 2.68 Å) and 4 Gd at 3.67 Å. C has 1 C at 1.30 Å and 5 Gd (1 at 2.46 and 4 at 2.68 Å).", "Formation energy: −0.189 eV per atom, from hcp Gd (space group P6_3/mmc, antiferromagnetic in PBEsol, unlike the real metal) and graphite (space group P6_3/mmc).", "Magnetism: antiferromagnetic, with no net moment. Spins are parallel out to 3.67 Å, and opposed in all of the Gd–Gd pairs at 4.05 Å and in none at 5.19 Å. The spins form alternating (001) layers, 3.1 Å apart. The moments within atomic spheres, whose radii are about 0.4 of each atom's shortest bond and so grow with it, are Gd ±6.81 μB.", "This is the lowest state found from seven collinear starts. On the structure relaxed from parallel spins, rougher runs with fewer k-points give the states these energies in meV per Gd, by the share of Gd–Gd pairs that are opposed: this order (none at 3.67 Å, all at 4.05 Å and none at 6.21 Å), −13.7; half at 3.67 Å, half at 4.05 Å and all at 6.21 Å, −9.7; half at 3.67 Å, half at 4.05 Å and none at 6.21 Å, −2.4; none at 3.67 Å, half at 4.05 Å and all at 6.21 Å, −1.8; parallel, 0; all at 3.67 Å, half at 4.05 Å and all at 6.21 Å, +3.5. With the full k-points, and relaxed only where that promised a gain, this state lies 14.8 meV per Gd below parallel spins. Relaxing this order promised next to no gain, so its structure is the one to which the parallel start relaxed. The list leaves out further states, from +4.3 up.", "Band gap (PBEsol): none, so it is a metal. The density of states at the Fermi level, averaged over about 0.1 eV, is 0.30 per eV per atom."]}, "run_times": {"this_calculation": ["PBEsol single point, 11 runs (spin-polarised): from 3 s (3 atoms, 200 k-points) to 11 s (6 atoms, 2,744 k-points) on 4 vCPUs (AMD EPYC), summing to 61 s.", "PBEsol relaxation (3 atoms, 800 k-points, spin-polarised, 6 steps): 6 s on 4 vCPUs (AMD EPYC).", "PBEsol relaxation (3 atoms, 5,488 k-points, spin-polarised, 6 steps): 8 s on 16 vCPUs (AMD EPYC).", "PBEsol single point with band energies (6 atoms, 2,744 k-points, bands at 242 k-points, spin-polarised): 8 s on 16 vCPUs (AMD EPYC).", "Together these used 8.7 vCPU-minutes."]}}